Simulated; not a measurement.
{"formula": "TiOCl", "space_group": "Pmmn", "property": "relaxed structure and ground state", "method": {"name": "r²SCAN", "program": "dft", "in_general": "The crystal is relaxed with density functional theory in a plane-wave PAW code, using r²SCAN, a meta-GGA functional, with spin. DFT starts from a learned potential's guess (PET-MAD or PET-OMat) where that lies near the starting structure, and from the starting structure too where the guess goes far. A few collinear magnetic orders are tried wherever a moment survives, and the relaxation keeps the starting symmetry unless such an order lowers it. All this is at 0 K, for perfectly ordered crystals, without zero-point energy, spin–orbit coupling, a Hubbard U or long-range dispersion forces."}, "values": {"volume_Å3_per_atom": 17.64, "density_g_per_cm3": 3.12, "formation_energy_eV_per_atom": -2.626, "cohesive_energy_eV_per_atom": 5.57, "band_gap_eV": 0.35, "least_direct_gap_eV": 0.36, "magnetic_order": "antiferromagnetic", "net_spin_moment_μB_per_formula_unit": 0.0, "largest_atomic_spin_moment_μB": 0.65}, "structure": {"origin_choice": 2, "cell": {"a": 3.377, "b": 3.769, "c": 8.314}, "sites": [["Ti", "2a", 0.25, 0.25, 0.1162], ["O", "2b", 0.25, 0.75, 0.0548], ["Cl", "2b", 0.25, 0.75, 0.678]], "relaxed_in": "r²SCAN", "starting_structure": "a measured one from the Crystallography Open Database", "before_relaxation": {"space_group": "Pmmn", "origin_choice": 2, "cell": {"a": 3.361, "b": 3.786, "c": 8.045}, "sites": [["Ti", "2a", 0.25, 0.25, 0.1193], ["O", "2b", 0.25, 0.75, 0.0554], ["Cl", "2b", 0.25, 0.75, 0.668]]}}, "measured": ["Measured at an unlisted temperature: a = 3.361 Å, b = 3.786 Å and c = 8.045 Å (Zhurnal Neorganicheskoi Khimii 35, 1945, 1990; COD 1534961). The relaxed volume is 3.4% larger. In the measured cell, the relaxed fractional coordinates put every atom within 0.08 Å of its measured place."], "notes_on_the_results": {"notes": ["Relaxed TiOCl: space group Pmmn, 6 atoms in the primitive cell, 17.64 Å³ per atom, 3.12 g/cm³", "Neighbours: Ti has 4 O (2 at 1.95 and 2 at 2.21 Å, the nearest two 150° apart) and 2 Cl at 2.40 Å [TiO₄Cl₂ octahedron, uneven bonds, angles 80 to 101°]. O has 4 Ti (2 at 1.95 and 2 at 2.21 Å, the nearest two 150° apart). Cl has 2 Ti at 2.40 Å (89° apart). The shortest Ti–Ti distance is 3.18 Å.", "The strongest bonds, judged by their lengths, form layers, and the shortest contact between those is Cl–Cl at 3.89 Å.", "DFT ends in this structure both from the starting structure and from a learned potential's guess.", "Formation energy: −2.626 eV per atom, from ω-Ti (space group P6/mmm, lower in r²SCAN than its usual form), O₂ molecules and Cl₂ molecules.", "Magnetism: antiferromagnetic, with no net moment. Spins are opposed in half of the Ti–Ti pairs at 3.18 Å and in all at 3.38 Å. The spins form alternating (102) layers, 2.6 Å apart. The pairs that O bridges at over 140° are Ti–O–Ti at 3.77 Å (150°), all parallel. The moments within atomic spheres, whose radii are about 0.4 of each atom's shortest bond and so grow with it, are Ti ±0.65 μB.", "This is the lowest state found from 14 collinear starts. On one structure close to the final one, rougher runs with fewer k-points give the states these energies in meV per Ti, by the share of Ti–Ti pairs that are opposed: this order (half at 3.17 Å, all at 3.47 Å, none at 3.77 Å and half at 6.80 Å), −12.1; half at 3.17 Å, all at 3.47 Å, all at 3.77 Å and half at 6.80 Å, −11.0; parallel, 0; none at 3.17 Å, none at 3.47 Å, none at 3.77 Å and all at 6.80 Å, +0.1. With each relaxed and with the full k-points, this state lies 23 meV per Ti below parallel spins. The list leaves out further states, from +4.2 up. In the list, the states at 0 and +0.1 are metals.", "Band gap (r²SCAN): 0.35 eV, indirect. The least direct gap is 0.36 eV. That is in the zone of the magnetic cell, which is twice as large as the crystal's primitive cell and folds its bands."]}, "run_times": {"this_calculation": ["r²SCAN single point, 36 runs: from 4 s (6 atoms, 168 k-points, light settings) to 18 s (12 atoms, 96 k-points, spin-polarised, light settings) on 4 vCPUs, summing to 6.7 min.", "r²SCAN single point, 2 runs (24 atoms, spin-polarised, light settings): 22 s (48 k-points) and 23 s (54 k-points) on 16 vCPUs (Intel Xeon).", "r²SCAN relaxation, 13 runs (spin-polarised): from 6 s (6 atoms, 336 k-points, 6 steps) to 1.9 min (12 atoms, 440 k-points, 14 steps) on 16 vCPUs, summing to 5.7 min.", "r²SCAN relaxation (6 atoms, 144 k-points, spin-polarised, 5 steps): 22 s on 4 vCPUs (Intel Xeon).", "r²SCAN single point with band energies, 2 runs (12 atoms, 420 k-points, spin-polarised): 8 s (bands at 10 k-points) and 30 s (bands at 155 k-points) on 16 vCPUs.", "Together these used 2.4 vCPU-hours."]}}